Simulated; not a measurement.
{"material": "amorphous Ta₇₈Ni₂₂", "nominal_atomic_percent": {"Ni": 22.0, "Ta": 78.0}, "how_its_cells_were_made": "The learned potential PET-MAD-S 1.6 cooled 6 melts of about 100 atoms (starting temperature 2500 to 2900 K) at 20 to 23 K/ps, with its pressure corrected to DFT's, to 45% of their starting temperature, and then to 300 K in a few ps. VASP, in r²SCAN at one k-point, without spin, then relaxed each glass's atoms and volume at 0 K. So fast a quench leaves more disorder than a real glass has, and the composition may really crystallise or unmix.", "cell": "Number 4 of 6. One cell's values scatter about the glass's.", "atoms_in_the_cell": {"Ni": 22, "Ta": 78}, "structure": {"method": "A learned potential's quench, relaxed in r²SCAN by VASP.", "cubic_cell_side_angstrom": 11.878, "positions_angstrom": {"Ni": [[4.98, 7.62, 3.96], [1.82, 4.47, 8.43], [3.67, 7.04, 11.64], [2.0, 7.94, 9.75], [5.17, 8.52, 10.29], [2.81, 3.75, 0.36], [7.95, 4.99, 4.36], [0.27, 1.12, 2.9], [5.0, 2.44, 7.4], [3.97, 7.7, 6.3], [6.67, 0.74, 6.8], [1.62, 8.57, 5.71], [8.64, 6.43, 9.6], [2.0, 5.97, 1.55], [10.05, 9.66, 3.91], [0.21, 6.32, 5.45], [5.17, 0.97, 9.93], [11.03, 2.99, 3.48], [8.81, 11.63, 0.31], [7.65, 11.87, 10.01], [2.1, 1.71, 1.65], [3.93, 2.7, 5.17]], "Ta": [[9.41, 2.31, 1.14], [4.5, 5.71, 1.77], [2.1, 2.01, 7.29], [11.16, 6.05, 8.09], [4.1, 6.41, 9.11], [6.18, 10.9, 0.16], [6.37, 6.45, 11.06], [1.47, 5.5, 10.69], [9.44, 8.43, 8.24], [0.29, 3.5, 1.0], [3.47, 1.1, 11.68], [9.99, 0.07, 2.73], [7.15, 0.62, 2.39], [11.37, 6.49, 1.02], [7.07, 3.44, 6.28], [6.96, 2.27, 9.0], [8.73, 6.9, 0.52], [0.34, 10.7, 4.15], [10.12, 4.08, 5.7], [8.07, 8.7, 5.43], [8.52, 2.41, 4.03], [6.86, 1.7, 11.81], [4.21, 11.51, 2.11], [9.55, 4.74, 2.25], [1.55, 10.82, 1.69], [10.4, 10.8, 6.55], [7.95, 10.68, 7.78], [2.72, 11.86, 9.16], [9.23, 1.55, 7.24], [5.54, 10.61, 9.07], [10.77, 9.52, 0.96], [6.95, 4.06, 1.73], [0.84, 10.56, 10.76], [5.35, 4.44, 4.1], [8.98, 4.16, 8.4], [2.39, 0.96, 4.25], [10.97, 7.8, 10.49], [0.72, 8.12, 3.14], [9.7, 1.89, 10.18], [1.24, 4.04, 5.74], [3.32, 10.05, 4.59], [11.75, 0.51, 8.55], [9.82, 7.16, 3.49], [1.16, 2.34, 10.39], [2.82, 6.37, 4.39], [6.59, 7.97, 8.16], [3.31, 8.47, 2.22], [1.47, 11.13, 6.56], [5.79, 8.39, 1.03], [11.01, 8.27, 5.89], [5.15, 3.99, 11.35], [3.89, 4.67, 6.74], [8.63, 6.27, 6.56], [1.87, 6.72, 7.33], [11.49, 0.67, 0.24], [5.42, 0.7, 4.5], [4.12, 0.19, 6.78], [3.36, 9.32, 7.95], [8.01, 4.14, 11.07], [4.72, 2.49, 2.1], [5.99, 6.43, 5.95], [3.52, 9.94, 11.45], [6.33, 5.01, 8.56], [3.69, 3.14, 9.32], [11.52, 3.23, 8.09], [10.03, 10.74, 9.94], [0.35, 9.24, 8.36], [10.65, 4.71, 10.82], [1.4, 8.21, 0.3], [2.5, 3.77, 3.08], [5.74, 9.95, 6.2], [6.01, 9.87, 3.44], [8.16, 11.49, 4.88], [7.1, 6.79, 2.93], [8.26, 9.53, 2.07], [0.21, 5.22, 3.36], [11.56, 1.45, 5.55], [7.93, 9.08, 10.68]]}}, "density": {"method": "The volume that VASP's r²SCAN gave after the learned potential's quench.", "known_error": "Against 31 measured amorphous metals it was 3% high on average, and its root-mean-square error in a change was 9%.", "g_per_cm3": 15.3}, "resistivity": {"method": "Calculated by the Kubo–Greenwood formula, in r²SCAN without spin, by our plane-wave PAW DFT code, at 500 eV on a shifted 3×3×3 mesh. The formula's delta function is broadened to a half-width of 0.1 eV at 1/e of its height. The conductivity is averaged over the axes. The structure is VASP's relaxed one, with no thermal motion, so the temperature enters only by the Fermi function. Spin–orbit coupling, localisation beyond the cell, and a real sample's impurities, voids and surfaces are left out.", "known_error": "It narrowly missed our bar on 93 measured amorphous metals with under 40% of Mn, Fe and Co. It was about 10% low on average, and the root-mean-square error of the logarithm was 26% (32% among films), against 53% for one constant. By a split made afterwards, the 71 that are based on transition metals give 21% against 28%, with 83% of clearly different pairs in the right order, where our bar is 85%. All ten that measure over 300 µΩ cm came out at 0.4 to 0.7 of that. Only one of the 93 held nitrogen, and none was a boride or phosphide of an early transition metal.", "at_300_k_microohm_cm": 155.0, "at_other_broadenings_microohm_cm": {"0.05 eV": 148.0, "0.2 eV": 149.0, "0.4 eV": 143.0}, "notes_on_the_results": {"cautions": ["Among the checked alloys that were calculated at 100 to 200 µΩ cm, one constant did as well as this method (22%), so a small difference from another such alloy may not be real."]}}, "density_of_states": {"method": "Our sums over the same levels, in r²SCAN without spin, by our plane-wave PAW DFT code, each broadened by exp(−x²/s²) with s = 0.15 eV, and counting both spins.", "known_error": "It wasn't checked against measurements. A measured Sommerfeld coefficient is larger than the bare one, by the electrons' coupling to vibrations and spins.", "at_the_fermi_level_per_ev_and_atom": 0.84}, "run_times": ["r²SCAN ground state and Kubo–Greenwood sums in our DFT code (100 atoms): 343 s on 16 vCPUs (AMD EPYC)."]}